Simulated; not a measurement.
{"formula": "Sr2PtCu3As4", "space_group": "P-4m2", "property": "relaxed structure and formation energy", "method": {"name": "r²SCAN", "program": "dft", "known_error": "On compounds other than oxides and halides in our tests, it missed measured formation enthalpies by 0.06 eV per atom and volumes by 1.6% on average. Its competing phases and elements may have used any of our builds. Put on one zero, their energies agreed within 0.13 meV per atom in nine of ten, but about one magnetic run in fifty ended in another state."}, "notes": ["A learned potential took the relaxation's first steps, and DFT finished it. No distortion of lower symmetry was looked for, except any that an order of spins or orbitals brings, so the crystal may be unstable against one.", "The values with spin–orbit coupling rest on a further run, with no atom moved. All the others leave it out.", "The hull is built from a list of measured and predicted phases of these elements, in the same method. Most of those were relaxed by a learned potential and then loosely by DFT, which in a few left the potential's cell as it was.", "In our tests the cohesive energies of 22 transition metals missed by 0.4 eV per atom on average, and a compound carries its elements' errors in proportion.", "The states at the Fermi level are averaged over about 0.1 eV.", "A label such as Cu1 counts that element's sites, in the structure's order.", "The formation energy is relative to fcc Sr (ferromagnetic in r²SCAN, unlike the real metal; the moments lower that metal by about 8 meV per Sr atom), fcc Pt, fcc Cu and black As (not its usual form).", "Our list of phases has no other structure of this formula, so none was compared."], "values": {"formation_energy_eV_per_atom": -0.634, "energy_above_hull_meV_per_atom": 110, "cohesive_energy_eV_per_atom": 3.88, "band_gap_eV": 0.0, "states_at_fermi_level_per_eV_per_atom": 0.4, "unenhanced_sommerfeld_coefficient_mJ_per_K2_per_mol_of_atoms": 0.94, "density_g_per_cm3": 7.53, "volume_Å3_per_atom": 18.97, "magnetic_order": "none", "formation_energy_with_spin_orbit_eV_per_atom": -0.628, "band_gap_with_spin_orbit_eV": 0.0, "states_at_fermi_level_with_spin_orbit_per_eV_per_atom": 0.37, "dimensions_of_bonding": 3, "is_polar": false, "nearest_neighbours_Å": {"Cu–As": 2.45, "Pt–As": 2.55, "Sr–As": 3.3}, "neighbours": {"Sr": "8 As (4 at 3.30 and 4 at 3.31 Å), 2 Pt at 3.31 Å and 6 Cu (2 at 3.31 and 4 at 3.35 Å) [1 more As at 3.79 Å]", "Pt": "4 As at 2.55 Å, 4 Cu at 3.09 Å and 4 Sr at 3.31 Å [PtAs₄ tetrahedron, angles 105 to 118°]", "Cu1": "4 As at 2.55 Å, 4 Pt at 3.09 Å and 4 Sr at 3.31 Å [CuAs₄ tetrahedron, angles 105 to 118°]", "Cu2": "5 As (1 at 2.45 and 4 at 2.49 Å) [distorted CuAs₅ square pyramid]", "As1 and As2": "4 Cu at 2.49 Å and 4 Sr at 3.30 Å", "As3": "3 Cu (1 at 2.45 and 2 at 2.55 Å), 2 Pt at 2.55 Å and 4 Sr at 3.31 Å"}, "shortest_distances_of_other_pairs_Å": {"Cu–Cu": 3.91}, "lowest_mixture_of_other_formulas": [{"formula": "SrCuAs", "space_group": "P6_3/mmc", "share_of_atoms": 0.6, "formation_energy_eV_per_atom": -0.944, "structure_is_from": "the Materials Project"}, {"formula": "PtAs2", "space_group": "Pa-3", "share_of_atoms": 0.3, "formation_energy_eV_per_atom": -0.592, "structure_is_from": "the Materials Project"}, {"formula": "Cu", "share_of_atoms": 0.1}], "energy_above_that_mixture_meV_per_atom": 110}, "structure": {"cell": {"a": 4.376, "c": 9.904}, "sites": [["Sr", "2g", 0, 0.5, 0.2506], ["Pt", "1a", 0, 0, 0], ["Cu", "1b", 0.5, 0.5, 0], ["Cu", "2g", 0, 0.5, 0.6206], ["As", "1c", 0.5, 0.5, 0.5], ["As", "1d", 0, 0, 0.5], ["As", "2g", 0, 0.5, 0.8681]], "relaxed_in": "r²SCAN", "before_relaxation": {"source": "a calculated one from the Alexandria database", "space_group": "P-4m2", "cell": {"a": 4.396, "c": 10.063}, "sites": [["Sr", "2g", 0, 0.5, 0.2514], ["Pt", "1a", 0, 0, 0], ["Cu", "1b", 0.5, 0.5, 0], ["Cu", "2g", 0, 0.5, 0.6231], ["As", "1c", 0.5, 0.5, 0.5], ["As", "1d", 0, 0, 0.5], ["As", "2g", 0, 0.5, 0.8675]]}}, "notes_on_the_results": {"notes": ["Through its 8 As, Sr shares faces with 4 Sr and 5 Cu, edges with 4 Sr, 2 Pt and 2 Cu, and corners with 4 Sr, 4 Pt and 8 Cu. Through its 4 As, Pt shares edges with 4 Sr and 4 Cu, and corners with 8 Sr, 4 Pt (Pt–As–Pt 118°) and 4 Cu. Through its 4 As, Cu1 shares edges with 4 Sr and 4 Pt, and corners with 8 Sr and 8 Cu (Cu–As–Cu 118 to 121°). Through its 5 As, Cu2 shares faces with 5 Sr, edges with 4 Cu, and corners with 4 Sr, 2 Pt and 6 Cu (Cu–As–Cu 121 to 123°).", "No lower state came from starting with parallel or opposed spins."]}, "run_times": {"relaxation_and_ground_state": ["The learned potential PET-MAD, first guess at the structure, which DFT may not use (10 atoms): 10 s on 4 vCPUs (Intel Xeon).", "r²SCAN single point, 9 runs (10 atoms): from 12 s (192 k-points, light settings) to 33 s (486 k-points) on 4 vCPUs (Intel Xeon), summing to 2.9 min.", "r²SCAN single point, 3 runs (20 atoms, spin-polarised, light settings): from 11 s (98 k-points) to 16 s (100 k-points) on 16 vCPUs, summing to 42 s.", "r²SCAN relaxation (10 atoms, 196 k-points, 5 steps): 32 s on 4 vCPUs (Intel Xeon).", "r²SCAN relaxation (10 atoms, 486 k-points, 4 steps): 10 s on 16 vCPUs (AMD EPYC).", "r²SCAN single point with band energies (10 atoms, 256 k-points, bands at 126 k-points): 11 s on 16 vCPUs (AMD EPYC).", "r²SCAN single point with density of states (10 atoms, 147 k-points, 1,176-point k-mesh for the density of states): 40 s on 4 vCPUs (Intel Xeon).", "r²SCAN+SOC single point with density of states (10 atoms, 147 k-points, 1,176-point k-mesh for the density of states): 64 s on 16 vCPUs (Intel Xeon).", "Together these used 51 vCPU-minutes."]}}